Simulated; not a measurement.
{"material": "amorphous Sn₅₇Ga₃₄In₉ oxide", "family": "amorphous oxide semiconductors", "design": {"base": "Sn", "second": "In", "second_percent": 9, "third": "Ga", "third_percent": 34, "fourth": null, "fourth_percent": 0}, "nominal_atomic_percent": {"Ga": 12.21, "In": 3.23, "O": 64.09, "Sn": 20.47}, "method": "One cell of this glass, which learned potentials quenched from the melt and DFT then relaxed. One cell's values scatter about the glass's. Springs kept the hot anions from pairing. So fast a quench leaves more disorder than a real glass has, and the composition may really crystallise or unmix. VASP then calculated the cells in r²SCAN+rVV10 at one k-point, without spin. A cell counts as relaxed if no force is over 0.15 eV/Å. A learned potential proposes how the ions follow a strain or a field, and directions in which it slides are pinned. That can leave one cell's modulus a fifth too high. The moduli are Voigt's averages, an upper bound. Neighbours are counted within 1.32 times the cation's usual distance to its three nearest anions, and their means are over the cations. The mean bond length averages each kind of bond's median. The formation energy is from the elements' crystals and molecules, whose runs had their own cutoff and k-meshes, with no correction. The electrons' responses are plain r²SCAN's. ε∞ is from our DFT code, by perturbation theory on a 3×3×3 mesh, with the cells as VASP had relaxed them. The ions' part of κ is VASP's, with Born charges from a finite field at one k-point. The spectrum is VASP's, of independent electrons on a 3×3×3 mesh, with the empty bands raised by HSE06's shift. Tauc's line is fitted where α is 30,000 to 200,000 per cm, and no gap is given where it ends well below the cells' lowest transitions. The index is at 633 nm, from our DFT code's ε∞, with that spectrum's dispersion.", "check_against_measurements": {"summary": "Against measurements on dense films and bulk glasses of oxides and oxynitrides, this method's mean error, and its root-mean-square error in a change, were: density 1% low and 5% (45 cases); Young's modulus 18% low and 21% (29 cases); index 1% high and 3% (34 cases); dielectric constant κ 3% low and 37% (76 cases); Tauc gap 13% low and 23% (31 cases, and 1 with no value). Over amorphous materials of all sorts, they were 1% high and 2% for 50 bond lengths, and 1% high and 13% for 53 coordination numbers. No formation energy or thermal conductivity was compared. Those cases had ε∞ from VASP's finite field at one k-point, so the index and κ with our DFT code's ε∞ haven't been compared with measurements.", "properties": {"density": {"bar": "met", "least_change_taken_as_resolved": "12%"}, "Young's modulus": {"bar": "missed, with an error in a change of 21% (23% among films), against a bar of 11% and 64% for predicting no change", "least_change_taken_as_resolved": "26%"}, "refractive index": {"bar": "missed, with an error in a change of 4.1% among films, against a bar of 3.5% and 19% for predicting no change", "least_change_taken_as_resolved": "7%"}, "dielectric constant κ": {"bar": "missed, with an error in a change of 37% (45% among films), against a bar of 15% and 90% for predicting no change", "least_change_taken_as_resolved": "57%"}, "mean bond length": {"bar": "missed, with an error in a change of 2.7% among films, against a bar of 2% and 22% for predicting no change", "least_change_taken_as_resolved": "4%"}, "mean coordination number": {"bar": "missed, with an error in a change of 13% (15% among films), against a bar of 10% and 69% for predicting no change", "least_change_taken_as_resolved": "17%"}}}, "atoms_in_the_cell": {"Ga": 12, "In": 4, "O": 66, "Sn": 21}, "density_g_per_cm3": 6.296, "youngs_modulus_gpa": 113.812, "mean_coordination": 5.459, "mean_bond_length_angstrom": 2.031, "formation_energy_ev_per_atom": -1.823, "static_dielectric_constant": 15.663, "refractive_index": 2.081, "bulk_modulus_gpa": 118.747, "shear_modulus_gpa": 42.459, "electronic_dielectric_constant": 4.141, "hse06_gap_between_levels_at_gamma_ev": 2.63, "failures": [], "structure_from_the_learned_potential": {"cubic_cell_side_angstrom": 10.863, "positions_angstrom": {"Ga": [[10.662, 0.129, 0.781], [0.759, 7.338, 8.583], [6.041, 4.426, 4.821], [8.566, 2.292, 10.651], [9.304, 4.677, 4.249], [1.579, 2.238, 7.927], [0.774, 6.174, 3.16], [7.914, 2.03, 2.796], [10.059, 2.144, 6.052], [7.479, 8.591, 1.995], [10.114, 7.339, 6.007], [4.219, 4.122, 7.977]], "In": [[9.763, 4.679, 8.299], [6.853, 6.453, 7.813], [4.827, 9.503, 3.911], [9.754, 10.577, 8.135]], "O": [[8.921, 7.792, 0.947], [6.335, 10.068, 2.493], [2.345, 7.77, 7.396], [7.796, 4.555, 7.617], [8.943, 10.196, 6.114], [4.613, 6.684, 0.556], [10.22, 1.913, 0.672], [10.711, 6.007, 9.849], [0.252, 8.824, 5.458], [5.298, 0.533, 10.028], [7.41, 1.815, 1.09], [0.925, 4.336, 3.695], [10.693, 1.539, 7.709], [8.274, 0.461, 3.736], [2.571, 0.549, 6.012], [6.392, 9.129, 5.341], [8.255, 1.67, 8.96], [6.457, 2.803, 3.673], [3.501, 2.411, 4.299], [5.548, 3.382, 6.307], [7.475, 5.118, 1.456], [3.02, 4.884, 6.672], [6.248, 7.355, 2.887], [6.749, 9.03, 0.223], [7.603, 5.321, 4.429], [10.68, 10.004, 2.383], [1.303, 2.725, 5.943], [3.366, 4.13, 9.67], [4.893, 3.746, 1.035], [3.432, 2.431, 7.592], [5.617, 8.137, 8.476], [7.704, 9.757, 8.479], [2.105, 10.186, 3.947], [10.717, 0.89, 4.848], [8.309, 7.212, 6.399], [3.832, 9.346, 2.092], [8.002, 6.676, 9.575], [3.837, 10.266, 7.853], [3.672, 8.551, 5.338], [5.593, 3.151, 9.01], [1.166, 10.077, 8.075], [9.557, 10.356, 10.325], [9.366, 3.119, 3.238], [3.886, 9.177, 10.318], [0.161, 6.144, 7.135], [2.437, 1.524, 9.718], [1.754, 3.952, 0.958], [10.003, 4.044, 5.934], [2.226, 6.776, 9.713], [10.084, 8.382, 8.524], [1.447, 7.394, 2.052], [6.065, 0.817, 7.155], [1.999, 6.358, 4.83], [4.814, 5.886, 8.211], [10.324, 5.249, 1.837], [8.553, 8.517, 3.635], [10.185, 6.328, 4.404], [4.807, 4.777, 3.428], [4.254, 1.264, 1.362], [5.611, 6.291, 5.705], [8.15, 1.995, 6.09], [1.305, 1.682, 2.451], [1.455, 10.176, 0.358], [0.872, 3.879, 8.526], [5.343, 0.57, 4.684], [9.069, 4.032, 10.23]], "Sn": [[1.733, 1.335, 4.312], [4.194, 7.252, 9.63], [9.003, 5.788, 0.396], [5.646, 5.623, 1.769], [4.265, 2.428, 10.422], [5.742, 10.13, 8.491], [7.209, 7.368, 4.72], [2.55, 10.417, 9.464], [1.816, 9.284, 2.182], [0.213, 3.287, 2.015], [5.192, 10.256, 0.861], [2.113, 9.484, 6.288], [1.191, 4.712, 5.724], [4.692, 2.722, 2.726], [3.606, 6.699, 6.079], [8.492, 8.622, 9.971], [7.233, 0.175, 5.459], [9.839, 10.03, 4.237], [4.343, 1.587, 6.075], [7.084, 2.673, 7.727], [1.581, 4.885, 10.163]]}}, "structure_relaxed_by_dft": {"cubic_cell_side_angstrom": 10.852, "positions_angstrom": {"Ga": [[10.662, 0.129, 0.789], [0.766, 7.345, 8.587], [6.028, 4.425, 4.823], [8.536, 2.282, 10.634], [9.294, 4.679, 4.245], [1.576, 2.238, 7.915], [0.776, 6.17, 3.157], [7.895, 2.02, 2.785], [10.05, 2.143, 6.04], [7.471, 8.584, 1.993], [10.102, 7.354, 6.029], [4.219, 4.112, 7.963]], "In": [[9.747, 4.685, 8.292], [6.844, 6.446, 7.807], [4.807, 9.494, 3.894], [9.741, 10.561, 8.123]], "O": [[8.914, 7.786, 0.949], [6.338, 10.073, 2.49], [2.369, 7.747, 7.403], [7.783, 4.553, 7.607], [8.933, 10.176, 6.103], [4.657, 6.679, 0.526], [10.178, 1.908, 0.701], [10.697, 6.01, 9.855], [0.278, 8.83, 5.462], [5.284, 0.54, 10.009], [7.358, 1.79, 1.077], [0.913, 4.32, 3.704], [10.695, 1.51, 7.692], [8.268, 0.45, 3.724], [2.542, 0.55, 6.013], [6.375, 9.12, 5.333], [8.256, 1.665, 8.931], [6.439, 2.801, 3.674], [3.491, 2.414, 4.308], [5.529, 3.375, 6.308], [7.469, 5.113, 1.463], [3.005, 4.88, 6.673], [6.229, 7.35, 2.885], [6.74, 9.027, 0.208], [7.591, 5.324, 4.422], [10.683, 9.97, 2.386], [1.295, 2.729, 5.935], [3.359, 4.124, 9.665], [4.892, 3.747, 1.039], [3.43, 2.418, 7.59], [5.603, 8.132, 8.432], [7.696, 9.751, 8.47], [2.16, 10.2, 3.914], [10.703, 0.893, 4.82], [8.291, 7.214, 6.404], [3.846, 9.304, 2.056], [7.991, 6.667, 9.567], [3.831, 10.275, 7.821], [3.67, 8.542, 5.334], [5.599, 3.148, 9.007], [1.163, 10.018, 8.094], [9.557, 10.337, 10.315], [9.347, 3.111, 3.237], [3.897, 9.171, 10.284], [0.174, 6.141, 7.134], [2.437, 1.524, 9.715], [1.752, 3.958, 0.972], [9.983, 4.049, 5.946], [2.229, 6.777, 9.728], [10.055, 8.36, 8.488], [1.485, 7.376, 2.044], [6.058, 0.814, 7.142], [2.009, 6.35, 4.812], [4.813, 5.875, 8.202], [10.311, 5.253, 1.845], [8.55, 8.499, 3.634], [10.182, 6.335, 4.417], [4.779, 4.781, 3.433], [4.244, 1.259, 1.365], [5.601, 6.282, 5.696], [8.136, 1.992, 6.067], [1.302, 1.68, 2.439], [1.468, 10.163, 0.357], [0.858, 3.874, 8.529], [5.325, 0.568, 4.669], [9.052, 4.028, 10.22]], "Sn": [[1.73, 1.342, 4.302], [4.19, 7.248, 9.603], [8.991, 5.783, 0.399], [5.636, 5.615, 1.778], [4.269, 2.433, 10.41], [5.737, 10.121, 8.475], [7.199, 7.363, 4.718], [2.555, 10.413, 9.456], [1.833, 9.272, 2.173], [0.204, 3.287, 2.017], [5.201, 10.256, 0.856], [2.13, 9.47, 6.306], [1.18, 4.719, 5.729], [4.672, 2.719, 2.73], [3.605, 6.686, 6.066], [8.482, 8.614, 9.959], [7.221, 0.17, 5.444], [9.833, 10.012, 4.232], [4.328, 1.564, 6.077], [7.076, 2.67, 7.708], [1.578, 4.884, 10.158]]}}, "run_times": ["r²SCAN response to a field in our DFT code, 4 runs (103 atoms): 30 to 36 s each on one H100."]}